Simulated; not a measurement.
{"formula": "Ag2AuZn", "space_group": "I4/mmm", "property": "electric field gradients and quadrupole couplings", "method": {"name": "r²SCAN", "program": "dft", "known_error": "These runs use's own PAW data, which differ from the ground state's."}, "notes": ["The gradients are for atoms at rest. Vzz is the tensor's principal value of largest size. A coupling is the size of eQVzz/h, for the isotope's tabulated quadrupole moment Q (Stone, IAEA, INDC(NDS)-0833, 2021). A site's number counts its element's sites in the structure's order.", "Spin–orbit coupling is left out, which can move the gradients at and beside Au. In our tests it moved some heavy elements' by next to nothing, and Bi's in Bi₂Se₃ by over half."], "caution": "Some of these results are doubtful; see the notes after them.", "structure": {"cell": {"a": 4.234, "c": 14.684}, "sites": [["Ag", "4c", 0, 0.5, 0], ["Ag", "4e", 0, 0, 0.1315], ["Au", "4e", 0, 0, 0.3609], ["Zn", "4d", 0, 0.5, 0.25]], "relaxed_in": "r²SCAN", "starting_structure": "a calculated one from the Alexandria database"}, "values": {"sites": {"Ag1": {"Vzz_1e21_V_per_m2": 1.4, "asymmetry": 0.02}, "Ag2": {"Vzz_1e21_V_per_m2": 2.59, "asymmetry": 0.0}, "Au": {"Vzz_1e21_V_per_m2": 1.71, "asymmetry": 0.0, "Vzz_axis": "along c", "isotope": "197Au", "quadrupole_coupling_size_MHz": 22.6, "highest_NQR_line_MHz": 11.3}, "Zn": {"Vzz_1e21_V_per_m2": -0.41, "asymmetry": 0.0, "isotope": "67Zn", "quadrupole_coupling_size_MHz": 1.21, "highest_NQR_line_MHz": 0.364}}}, "ground_state": {"method": "r²SCAN", "program": "dft", "energy_above_hull_meV_per_atom": 11, "magnetic_order": "none"}, "notes_on_the_results": {"notes": ["At Au, a coarser mesh of k-points changes the gradient by 17%.", "By Löwdin's projections in the DFT code, Au's d orbitals hold 9.78 electrons, and dxy + dx²−y² − (dxz + dyz)/2 − dz² is 0.00, with z along the axis of Vzz. These counts move charge from anions to cations, so they compare only between sites with like neighbours, and to about 0.03 electron. A positive imbalance makes Vzz more positive, but uneven p orbitals, which aren't counted, often outweigh it.", "The gradient at Au is less sure than the known error says. Those of linear gold(I) were 11 to 38% too small, and those of square-planar gold(III) up to 1.9 mm/s off, most of all where the measured one is near zero.", "At Ag1, Ag2 and Zn, a coarser mesh of k-points may change the gradient by up to a quarter, or by 0.04 × 10²¹ V/m² where it is small."]}, "run_times": {"this_property": ["r²SCAN single point with electric field gradients (8 atoms, 3,087 k-points): 64 s on 4 vCPUs (Intel Xeon).", "r²SCAN single point with electric field gradients on a coarser k-mesh as a check (8 atoms, 1,728 k-points): 31 s on 4 vCPUs (Intel Xeon).", "r²SCAN single point (8 atoms, 800 k-points): 34 s on 4 vCPUs (AMD EPYC).", "Together these used 8.6 vCPU-minutes."]}}